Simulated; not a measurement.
{"formula": "Ti2CuZn3", "space_group": "Fmmm", "property": "relaxed structure and formation energy", "method": {"name": "r²SCAN", "program": "dft", "known_error": "On alloys and other crystals with few anions or none in our tests, it missed measured formation enthalpies by 0.05 eV per atom and volumes by 1.5% on average. Its competing phases and elements may have used any of our builds. Put on one zero, their energies agreed within 0.13 meV per atom in nine of ten, but about one magnetic run in fifty ended in another state."}, "notes": ["A learned potential took the relaxation's first steps, and DFT finished it. No distortion of lower symmetry was looked for, except any that an order of spins or orbitals brings, so the crystal may be unstable against one.", "The hull is built from a list of measured and predicted phases of these elements, in the same method. Most of those were relaxed by a learned potential and then loosely by DFT, which in a few left the potential's cell as it was.", "In our tests the cohesive energies of 22 transition metals missed by 0.4 eV per atom on average, and a compound carries its elements' errors in proportion.", "The states at the Fermi level are averaged over about 0.1 eV.", "A label such as Ti1 counts that element's sites, in the structure's order.", "The formation energy is relative to ω-Ti (lower in r²SCAN than its usual form), fcc Cu and hcp Zn.", "Our list of phases has no other structure of this formula, so none was compared.", "r²SCAN can give a metal moments that are too large, or that the real one lacks, and can choose the wrong order."], "caution": "Some of these results are doubtful; see the notes after them.", "values": {"formation_energy_eV_per_atom": -0.199, "energy_above_hull_meV_per_atom": 54, "cohesive_energy_eV_per_atom": 3.15, "band_gap_eV": 0.0, "states_at_fermi_level_per_eV_per_atom": 0.43, "unenhanced_sommerfeld_coefficient_mJ_per_K2_per_mol_of_atoms": 1.02, "density_g_per_cm3": 6.77, "volume_Å3_per_atom": 14.54, "magnetic_order": "ferromagnetic", "kind_of_order_is_decided_in_this_method": false, "net_moment_μB_per_formula_unit": 1.83, "dimensions_of_bonding": 3, "is_polar": false, "nearest_neighbours_Å": {"Cu–Zn": 2.42, "Ti–Ti": 2.78, "Ti–Zn": 2.8}, "neighbours": {"Ti1": "8 Zn at 2.81 Å, 4 Cu at 2.82 Å and 2 Ti at 2.83 Å", "Ti2": "2 Ti at 2.78 and 2.89 Å, 10 Zn (4 at 2.80 and 6 at 2.84 Å) and 2 Cu at 2.80 Å", "Cu": "5 Zn (3 at 2.42 and 2 at 2.83 Å) and 6 Ti (2 at 2.80 and 4 at 2.82 Å)", "Zn1": "3 Cu (1 at 2.42 and 2 at 2.83 Å), 2 Zn at 2.45 Å and 6 Ti (4 at 2.81 and 2 at 2.84 Å)", "Zn2": "1 Cu at 2.42 Å, 4 Zn (2 at 2.45 and 2 at 2.83 Å) and 6 Ti (2 at 2.80, 2 at 2.81 and 2 at 2.84 Å)"}, "shortest_distances_of_other_pairs_Å": {"Cu–Cu": 3.74}, "lowest_mixture_of_other_formulas": [{"formula": "TiZn2", "space_group": "P6_3/mmc", "share_of_atoms": 0.5, "formation_energy_eV_per_atom": -0.29, "structure_is_from": "the Materials Project"}, {"formula": "TiCu2Zn", "space_group": "Fm-3m", "share_of_atoms": 0.333, "formation_energy_eV_per_atom": -0.19, "structure_is_from": "the Materials Project"}, {"formula": "TiZn", "space_group": "P4/mmm", "share_of_atoms": 0.167, "formation_energy_eV_per_atom": -0.263, "structure_is_by_analogy": true}], "energy_above_that_mixture_meV_per_atom": 54}, "structure": {"cell": {"a": 5.666, "b": 8.436, "c": 14.601}, "sites": [["Ti", "8f", 0.25, 0.25, 0.25], ["Ti", "8g", 0.2454, 0, 0], ["Cu", "8i", 0, 0, 0.1666], ["Zn", "8i", 0, 0, 0.3321], ["Zn", "16m", 0, 0.2488, 0.084]], "relaxed_in": "r²SCAN", "before_relaxation": {"source": "a calculated one from the Alexandria database", "space_group": "Fmmm", "cell": {"a": 5.482, "b": 8.643, "c": 14.968}, "sites": [["Ti", "8f", 0.25, 0.25, 0.25], ["Ti", "8g", 0.2473, 0, 0], ["Cu", "8i", 0, 0, 0.1668], ["Zn", "8i", 0, 0, 0.3321], ["Zn", "16m", 0, 0.2482, 0.0841]]}}, "notes_on_the_results": {"notes": ["The magnetic order is undecided, since the lowest states are too close to rank with confidence."]}, "run_times": {"relaxation_and_ground_state": ["The learned potential PET-MAD, first guess at the structure, which DFT may not use (12 atoms): 14 s on 4 vCPUs (AMD EPYC).", "r²SCAN single point, 3 runs (12 atoms): from 13 s (245 k-points, light settings) to 25 s (240 k-points, spin-polarised, light settings) on 4 vCPUs (Intel Xeon), summing to 60 s.", "r²SCAN single point, 18 runs (spin-polarised): from 5 s (12 atoms, 245 k-points, light settings) to 3.4 min (24 atoms, 180 k-points, light settings) on 16 vCPUs, summing to 15 min.", "r²SCAN relaxation, 5 runs (spin-polarised): from 40 s (12 atoms, 240 k-points, 6 steps) to 2.7 min (24 atoms, 300 k-points, 4 steps) on 16 vCPUs, summing to 7.0 min.", "r²SCAN single point, 8 runs (spin-polarised, light settings): from 54 s to 5.6 min (both of those: 24 atoms, 120 k-points) on 16 vCPUs, summing to 19 min.", "r²SCAN single point with band energies (12 atoms, 600 k-points, bands at 213 k-points, spin-polarised): 20 s on 16 vCPUs (AMD EPYC).", "Together these used 11 vCPU-hours."]}}